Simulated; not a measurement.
{"formula": "Y3Rh2Al9", "space_group": "Immm", "property": "orbital make-up of the electronic states", "method": {"name": "r²SCAN, with Löwdin's projections of the states", "program": "our DFT code", "known_error": "In our tests on 61 crystals, our DFT code and VASP agreed within 0.05 eV on a centre and 1 point on a share nine times in ten, but another choice of orbitals often changes a share by 10 to 60% of itself, and typically moves a centre by 0.1 eV, or by 0.3 for an early metal's d and 0.7 for a metal's p."}, "notes": ["Our DFT code projects the states on free atoms' orbitals, made orthogonal by Löwdin's method, and our own script averages over energy, so counts and shares are approximate.", "A shell's centre is the mean energy of the middle 80% of its filled states, over all its element's atoms, and its marks are the means around their 10% and 90% points. Its count includes its share of the bonds, so a formally empty shell has one too.", "Energies are from the Fermi level, and states are counted down to −12 eV, or −17 for Y 4d and Al 3p. A shell may have gaps between its marks, so its centre is a mean and needn't be a level. Weight in a distant band can pull a mark far out, and the centre too.", "Densities of states are of both spins, and are converged to about 5%, except beside narrow peaks and in dips. Those at the Fermi level are averaged over about 0.1 eV, so beside a steep edge they take in its tail.", "The rest of the states lies in shells that aren't named, such as most elements' outer s, or in no orbital, as between the atoms. Most metals' empty p shells aren't projected on, so their neighbours' counts and shares take in part of that weight.", "The d shell of Y is wide enough to take in part of the neighbours' states, so its weight in the filled states and at the Fermi level can be too high."], "structure": {"cell": {"a": 4.297, "b": 9.633, "c": 12.334}, "sites": [["Y", "2a", 0, 0, 0], ["Y", "4i", 0, 0, 0.2959], ["Rh", "4h", 0, 0.1781, 0.5], ["Al", "2d", 0.5, 0, 0.5], ["Al", "8l", 0, 0.2834, 0.1289], ["Al", "8l", 0, 0.361, 0.3501]], "relaxed_in": "r²SCAN", "starting_structure": "a calculated one from the Alexandria database"}, "values": {"filled_shells": {"Y 4d": {"electrons_per_atom": 2.2, "centre_eV": -2.28, "lower_mark_eV": -6.1, "upper_mark_eV": -0.4}, "Rh 4d": {"electrons_per_atom": 8.4, "centre_eV": -2.83, "lower_mark_eV": -4.5, "upper_mark_eV": -1.2}, "Al 3p": {"electrons_per_atom": 2.2, "centre_eV": -3.15, "lower_mark_eV": -6.9, "upper_mark_eV": -0.8}}, "states_at_the_fermi_level_per_eV_per_atom": 0.28, "mean_states_per_eV_per_atom_in_ranges_from_the_fermi_level": {"−1.5 to 0 eV": 0.53, "−0.3 to 0 eV": 0.3, "0 to 0.3 eV": 0.25, "0 to 1.5 eV": 0.34}, "shares_at_the_fermi_level_percent": {"Al 3p": 39, "Y 4d": 32, "Rh 4d": 20, "the rest": 8}, "states_at_the_fermi_level_per_eV_per_atom_of_its_element": {"Y 4d": 0.42, "Rh 4d": 0.4, "Al 3p": 0.17}}, "ground_state": {"method": "r²SCAN", "program": "our DFT code", "energy_above_hull_meV_per_atom": 68, "magnetic_order": "none"}, "notes_on_the_results": {"notes": ["Within 1.5 eV of the Fermi level the density of states, per eV and atom and averaged over about 0.1 eV, is highest (0.73) at −1.30 eV. Within 1.5 eV of the Fermi level it is lowest (0.18) at +0.50 eV."]}, "run_times": {"this_property": ["Our DFT code, r²SCAN single point with density of states (14 atoms, 9×9×9 k-mesh, 17×17×17 k-mesh for the density of states): 70 s on 16 vCPUs (AMD EPYC)."]}}